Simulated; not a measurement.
{"formula": "Ho3Cu4Sn4", "space_group": "Immm", "property": "optical response and colour of a metal", "method": {"name": "r²SCAN", "program": "our DFT code", "known_error": "In our tests on 21 metals, its reflectance near 633 nm missed the measured one by 4 percentage points in the median, but by 19 to 28 in copper, TiN and AuAl₂, and in an earlier test by 38 in VN."}, "notes": ["The spectrum is that of independent particles, without local fields or spin–orbit coupling. The free electrons' damping isn't calculated, but taken as 0.1 eV. The transitions between bands are smeared by 0.1 eV, and their lifetimes, which would smooth peaks and dips, are left out.", "A reflectance is a flat surface's at normal incidence, and the colour is that of its mirror reflection in daylight. They and ε are means over polarisations. The film is free-standing and has that mean ε, and the sunlight is AM1.5G. The sphere is far smaller than the wavelength, and a value for a range is a mean over photon energy. The dip is the lowest clear local minimum from 390 to 750 nm, and its place is only rough.", "r²SCAN puts the filled d bands of Cu too high, so any transitions from them begin too low, in a true metal by some tenths of an eV. The 4f electrons of Ho are held in the core, so every transition from or to them is missing.", "The lowest plasmon is taken as the first energy at which ε₁ rises through zero with an ε₂ under 2, or under 5 if that zero is sharp. The strongest peak of energy loss can lie far higher. Over 8 eV ε₁ often grazes zero, so the plasmon can be many eV wide, and another zero could have counted. Its energy hasn't been tested against measurement.", "The remaining notes are on the crystal's structure and ground state.", "Ho is calculated as trivalent, with its 4f electrons held in the core, so their moment and levels are left out. Its PAW file is pslibrary's, regenerated with an added f projector that was set by agreement with VASP.", "r²SCAN puts grey tin, the reference for Sn, about 0.1 eV per atom too far below white tin, the metal (against the real difference in Mehl et al., arXiv:2010.07168). So a metal's formation energy can be about 0.1 eV too high for each Sn atom, as our fit to measured intermetallics also finds, with a wide scatter. That changes its energy above the hull only where elemental Sn is a competing phase.", "The ground state's values with spin–orbit coupling are our DFT code's without it, plus the changes that VASP finds in r²SCAN, since our DFT code can't add it with our PAW files that hold 4f electrons in the core."], "values": {"unscreened_plasma_energy_of_free_electrons_eV": 3.2, "least_unscreened_plasma_energy_over_polarisations_eV": 2.53, "polarisation_of_plasmon_and_onset": "along a", "lowest_plasmon_eV": 14.35, "interband_onset_eV": null, "reflectance_percent": {"450 nm": 49, "550 nm": 48, "633 nm": 48, "650 nm": 49}, "permittivity_at_633_nm": {"ε1": 5.1, "ε2": 18}, "dip_in_reflectance": {"wavelength_nm": 600, "reflectance_percent": 45}, "interband_ε2": {"0.5 eV": 33, "0.75 eV": 23, "1 eV": 18, "1.25 eV": 16, "1.5 eV": 24, "2 eV": 17, "3 eV": 18, "5 eV": 8.7}, "colour_CIELAB": {"L*": 75, "a*": -1, "b*": -2, "C*": 2}, "sunlight_absorbed_by_an_opaque_piece_percent": 49, "daylight_through_a_10_nm_film_percent": 24, "width_of_hyperbolic_range_eV": 0.0, "absorption_of_a_small_sphere_in_water_um2_per_um3": {"400 to 700 nm": 12, "700 to 1350 nm": 4.9}, "mean_interband_ε2_from_800_to_2500_nm": 21}, "structure": {"cell": {"a": 4.425, "b": 6.903, "c": 14.577}, "sites": [["Ho", "2a", 0, 0, 0], ["Ho", "4j", 0.5, 0, 0.3684], ["Cu", "8l", 0, 0.3125, 0.3291], ["Sn", "4h", 0, 0.2029, 0.5], ["Sn", "4i", 0, 0, 0.2163]], "relaxed_in": "r²SCAN", "starting_structure": "a calculated one from the Materials Project"}, "ground_state": {"method": "r²SCAN", "program": "our DFT code", "energy_above_hull_meV_per_atom": 10, "magnetic_order_without_4f_moments": "none"}, "notes_on_the_results": {"notes": ["The free electrons' plasma energy is 3.20 eV (3.9 along a, 3.0 along b and 2.5 along c). The plasmon is given for light polarised along a, where the crystal conducts best. That polarisation's ε₁ first rises through zero at 0.92 eV, but with an ε₂ of 20 that is too damped to count as a plasmon. The lowest zero that is sharp, or has little loss, is the plasmon at 14.35 eV.", "Up to 8 eV, the mean ε₂ of the transitions between bands has a local peak of 24 at 1.6 eV. For light polarised along a, the ε₂ of the transitions between bands is already over 1 at 0.3 eV, the lowest energy that is looked at, so no onset is given. A clear window, in which it stays under 1 just above the plasmon, is looked for only where the plasmon lies under 5 eV.", "At 633 nm, depending on the polarisation, it reflects 46% along a, 50% along b and 48% along c, a contrast of 4 points.", "The absorption of a small sphere of it in water has no strong, clear peak between 0.5 and 5 eV, but rises to 61 μm² per μm³ by 5 eV. The sphere's plasmon needs ε₁ near −3.5 and a small ε₂.", "From 2.98 eV to 3.58 eV, ε₁ is negative for one polarisation and positive for another, and that is the widest of several such stretches. But to count as hyperbolic it has to be larger in size than ε₂ in both, and no such range is 0.05 eV wide. Within that stretch it comes nearest at 3.25 eV, where ε is 2.6 + 16i along a, −3.4 + 19i along b and 0.35 + 16i along c."]}, "run_times": {"this_property": ["Our DFT code, r²SCAN single point with independent-particle optics (11 atoms, 320 k-points, 79 empty bands): 42 min on 4 vCPUs (AMD EPYC)."]}}